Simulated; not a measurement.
{"formula": "YZrZn10", "space_group": "Pmmm", "property": "optical response and colour of a metal", "method": {"name": "r²SCAN", "program": "dft", "known_error": "In our tests on 21 metals, its reflectance near 633 nm missed the measured one by 4 percentage points in the median, but by 19 to 28 in copper, TiN and AuAl₂, and in an earlier test by 38 in VN."}, "notes": ["The spectrum is that of independent particles, without local fields or spin–orbit coupling. The free electrons' damping isn't calculated, but taken as 0.1 eV. The transitions between bands are smeared by 0.1 eV, and their lifetimes, which would smooth peaks and dips, are left out.", "A reflectance is a flat surface's at normal incidence, and the colour is that of its mirror reflection in daylight. They and ε are means over polarisations. The film is free-standing and has that mean ε, and the sunlight is AM1.5G. The sphere is far smaller than the wavelength, and a value for a range is a mean over photon energy. The dip is the lowest clear local minimum from 390 to 750 nm, and its place is only rough.", "The lowest plasmon is taken as the first energy at which ε₁ rises through zero with an ε₂ under 2, or under 5 if that zero is sharp. The strongest peak of energy loss can lie far higher. Over 8 eV ε₁ often grazes zero, so the plasmon can be many eV wide, and another zero could have counted. Its energy hasn't been tested against measurement."], "structure": {"cell": {"a": 4.099, "b": 5.198, "c": 8.982}, "sites": [["Y", "1a", 0, 0, 0], ["Zr", "1g", 0, 0.5, 0.5], ["Zn", "1d", 0.5, 0, 0.5], ["Zn", "1f", 0.5, 0.5, 0], ["Zn", "2q", 0, 0, 0.3414], ["Zn", "2r", 0, 0.5, 0.175], ["Zn", "4v", 0.5, 0.2528, 0.2554]], "relaxed_in": "r²SCAN", "starting_structure": "a calculated one from the Alexandria database"}, "values": {"unscreened_plasma_energy_of_free_electrons_eV": 3.82, "least_unscreened_plasma_energy_over_polarisations_eV": 3.57, "polarisation_of_plasmon_and_onset": "along a", "lowest_plasmon_eV": 12.71, "interband_onset_eV": null, "reflectance_percent": {"450 nm": 53, "550 nm": 51, "633 nm": 51, "650 nm": 51}, "permittivity_at_633_nm": {"ε1": 5.7, "ε2": 21}, "dip_in_reflectance": {"wavelength_nm": 420, "reflectance_percent": 51}, "interband_ε2": {"0.5 eV": 63, "0.75 eV": 31, "1 eV": 26, "1.25 eV": 25, "1.5 eV": 23, "2 eV": 21, "3 eV": 19, "5 eV": 9.9}, "colour_CIELAB": {"L*": 77, "a*": -1, "b*": -1, "C*": 1}, "sunlight_absorbed_by_an_opaque_piece_percent": 44, "daylight_through_a_10_nm_film_percent": 20, "width_of_hyperbolic_range_eV": 0.0, "absorption_of_a_small_sphere_in_water_um2_per_um3": {"400 to 700 nm": 11, "700 to 1350 nm": 5.5}, "mean_interband_ε2_from_800_to_2500_nm": 30}, "ground_state": {"method": "r²SCAN", "program": "dft", "energy_above_hull_meV_per_atom": 41, "magnetic_order": "none"}, "notes_on_the_results": {"notes": ["The free electrons' plasma energy is 3.82 eV (4.0 along a, 3.6 along b and 3.9 along c). The plasmon is given for light polarised along a, where the crystal conducts best. That polarisation's ε₁ first rises through zero at 0.98 eV, but with an ε₂ of 26 that is too damped to count as a plasmon. The lowest zero that is sharp, or has little loss, is the plasmon at 12.71 eV.", "For light polarised along a, the ε₂ of the transitions between bands is already over 1 at 0.3 eV, the lowest energy that is looked at, so no onset is given. A clear window, in which it stays under 1 just above the plasmon, is looked for only where the plasmon lies under 5 eV.", "At 633 nm, by axis, ε is −0.10 + 22i along a, 9.4 + 22i along b and 7.9 + 20i along c. Depending on the polarisation, it reflects 55% along a, 50% along b and 49% along c, a contrast of 7 points by the unrounded values.", "The absorption of a small sphere of it in water has no strong, clear peak between 0.5 and 5 eV, but rises to 42 μm² per μm³ by 5 eV. The sphere's plasmon needs ε₁ near −3.5 and a small ε₂.", "From 3.15 eV to 3.49 eV, ε₁ is negative for one polarisation and positive for another, and that is the widest of several such stretches. But to count as hyperbolic it has to be larger in size than ε₂ in both, and no such range is 0.05 eV wide. Within that stretch it comes nearest at 3.23 eV, where ε is 2.6 + 21i along a, −1.8 + 24i along b and −2.7 + 23i along c."]}, "run_times": {"this_property": ["r²SCAN single point with independent-particle optics (12 atoms, 336 k-points, 168-point k-mesh for the optics, 140 bands, k·p interpolation between the k-points): 2.0 min on 4 vCPUs (AMD EPYC)."]}}